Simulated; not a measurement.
{"formula": "Mg2ScO2(BO3)", "space_group": "Pbam", "property": "spin–orbit splittings at the band edges", "method": {"name": "r²SCAN with spin–orbit coupling", "program": "dft", "known_error": "In our tests on 11 semiconductors with no atom heavier than tellurium, r²SCAN's split-off energies were typically 5% under the measured ones (in Carrier and Wei, arXiv:cond-mat/0403409), while its gaps are usually too narrow, and its spin splittings have had only one test against measurement (Sakano et al., arXiv:1205.3005)."}, "notes": ["The bands, and so the gap, were made self-consistent with spin–orbit coupling, with no atom moved.", "The crystal has an inversion, which with time reversal keeps every level twofold, so no band's spins are split.", "Coordinates of k are in the reciprocal axes of the conventional cell.", "The remaining notes are on the crystal's structure and ground state.", "The gap in r²SCAN is typically 20 to 30% too narrow, by our tests."], "values": {"r²SCAN_gap_without_the_coupling_eV": 5.27, "r²SCAN_gap_with_the_coupling_eV": 5.27, "valence_top_at": "near k = (0, 0, 0.06)", "conduction_bottom_at": "Γ", "valence_spin_splitting_meV": 0, "valence_spin_splitting_coefficient_α_eV_Å": 0, "conduction_spin_splitting_meV": 0, "conduction_spin_splitting_coefficient_α_eV_Å": 0}, "structure": {"cell": {"a": 9.385, "b": 12.423, "c": 3.089}, "sites": [["Mg", "2a", 0, 0, 0], ["Mg", "2d", 0, 0.5, 0.5], ["Mg", "4g", 0.0048, 0.283, 0], ["Sc", "4h", 0.2379, 0.1184, 0.5], ["B", "4h", 0.2215, 0.8603, 0.5], ["O", "4g", 0.1026, 0.1431, 0], ["O", "4g", 0.1125, 0.5772, 0], ["O", "4h", 0.1312, 0.356, 0.5], ["O", "4h", 0.1437, 0.7651, 0.5], ["O", "4h", 0.148, 0.957, 0.5]], "relaxed_in": "r²SCAN", "starting_structure": "a guess, made by putting other elements into another crystal's structure, and relaxing or resizing it with learned potentials"}, "ground_state": {"method": "r²SCAN", "program": "dft", "energy_above_hull_meV_per_atom": 1, "magnetic_order": "none"}, "notes_on_the_results": {"notes": ["Without the coupling, neither edge is a threefold level that lies clear of the other bands, so no split-off energy is given."]}, "run_times": {"this_property": ["r²SCAN+SOC single point with band energies (36 atoms, 24 k-points, with a search for the band edges over many further k-points): 3.2 min on 16 vCPUs (AMD EPYC)."]}}